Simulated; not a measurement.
{"formula": "LiSrCuF6", "space_group": "P312", "property": "refractive index and optical absorption", "method": {"name": "r²SCAN by independent particles, moved to HSE06's gap, without excitons, local fields, phonons or spin–orbit coupling", "program": "dft", "known_error": "We have no test on magnets, and in our tests on 54 other crystals with direct gaps over 1.2 eV, it missed the refractive index measured below the gap by 3% on average."}, "notes": ["In a magnet one shift for all transitions is crude, and those within an ion's own shell, which colour many such crystals, are missing.", "The onsets share the error of HSE06's gap. In our tests on 44 magnetic insulators of 3d metals, HSE06 missed the measured gap, mostly an edge of absorption, by 0.7 eV on average, and was usually too wide.", "Coordinates of k are in the reciprocal axes of the conventional cell.", "The remaining notes are on the crystal's structure and ground state.", "r²SCAN can choose the wrong magnetic order, or give one to a crystal that really has none."], "caution": "The crystal's structure or ground state is in some doubt; see the notes after the results.", "structure": {"cell": {"a": 5.111, "c": 5.21}, "sites": [["Li", "1a", 0, 0, 0], ["Sr", "1d", "1/3", "2/3", 0.5], ["Cu", "1e", "2/3", "1/3", 0], ["F", "6l", 0.3505, 0.0449, 0.7927]], "relaxed_in": "r²SCAN", "starting_structure": "a calculated one from the Alexandria database"}, "values": {"refractive_index_at_long_wavelengths": 1.54, "electronic_permittivity": 2.36, "refractive_index_at_589_nm": 1.57, "refractive_index_at_589_nm_by_polarisation": {"across c": 1.57, "along c": 1.56}, "birefringence_at_long_wavelengths": 0.006, "birefringence_at_589_nm": 0.008, "abbe_number": 26, "onset_of_direct_absorption_at_1_per_μm_eV": 4.57, "onset_above_band_gap_eV": 0.43, "onset_of_direct_absorption_at_10_per_μm_eV": 4.69, "direct_absorption_at_589_nm_per_μm": 0, "efficiency_of_an_ideal_solar_cell_0.5_μm_thick_by_direct_absorption_percent": 0.0}, "ground_state": {"method": "r²SCAN", "program": "dft", "energy_above_hull_meV_per_atom": 0, "magnetic_order": "ferromagnetic", "kind_of_order_is_decided_in_this_method": false}, "notes_on_the_results": {"notes": ["Every transition is moved up by 1.89 eV, which makes the least direct gap 4.46 eV, as in HSE06. The band gap in HSE06 is 4.14 eV, and without a phonon or the flip of a spin nothing is absorbed between the two.", "The transition across r²SCAN's least direct gap, at a point near k = (0.33, 0.33, 0.08), is weak: its Kane energy 2|p|²/m is 0.01 eV, as a mean over polarisations (0.00 across c and 0.04 along c). The first transition at that point whose mean Kane energy is 1 eV or more lies 2.23 eV higher.", "The polarisations' onsets lie close together: their spread, from where one reaches 1 per μm to where all do, is 0.07 eV.", "Up to 11 eV, the mean ε₂, smoothed by 0.1 eV, has peaks of 3.1 at 5.4 eV and 4.1 at 6.7 eV.", "The remaining notes are on the crystal's structure and ground state.", "The magnetic order is undecided, since the lowest states are too close to rank with confidence.", "The gap depends on the order: in r²SCAN and on the same k-points, another state, with opposed spins and no net moment, has a gap that is 0.08 eV wider.", "Without a U, the gap in r²SCAN of a compound with moments on an open d shell can be several times too narrow."]}, "run_times": {"this_property": ["HSE06 single point with band energies (9 atoms, 4×4×4 k-mesh, bands at 4 k-points, spin-polarised): 29 s on 16 vCPUs (AMD EPYC).", "r²SCAN single point with independent-particle optics (9 atoms, 8×8×8 k-mesh, 70 bands, k·p interpolation between the k-points, spin-polarised): 87 s on 4 vCPUs (Intel Xeon).", "r²SCAN single point with independent-particle optics (9 atoms, 8×8×8 k-mesh, 1 k-point for the optics, 20 empty bands, spin-polarised): 92 s on 4 vCPUs (Intel Xeon).", "Together these used 20 vCPU-minutes."]}}